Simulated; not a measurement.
{"formula": "Ba2LaBiO6", "space_group": "C2/m", "property": "Seebeck coefficient against doping and temperature", "of": {"carriers": "holes"}, "method": {"name": "Boltzmann equation at a constant relaxation time, on r²SCAN's bands with spin–orbit coupling", "program": "The DFT code and BoltzTraP2 26.3.1"}, "notes": ["BoltzTraP2 interpolated the bands from 298 k-points that symmetry leaves distinct, and misses further points near the edges by about 2 meV.", "Each mass is that of one parabolic band with as many holes and the same conductivity or Seebeck coefficient.", "The values without an axis are for grains of all orientations side by side. In so low a symmetry the axes are the conductivity's principal ones, which are found anew at each doping and temperature.", "While one sign of carrier conducts, the coefficient depends on how the relaxation time changes with energy, and not on its length. The second set of values has scattering in proportion to the density of states, which in doped crystals missed measurements by more, nearly always falling short, and sometimes had the wrong sign.", "Doping only moves the Fermi level in the static crystal's bands, which is crude at 10²¹ per cm³. Phonon drag and polarons are left out, and whether the crystal can be so doped or so heated isn't calculated.", "The remaining notes are on the crystal's structure and ground state.", "The gap in r²SCAN is typically 20 to 30% too narrow, by our tests."], "caution": "Some of these results are doubtful; see the notes after them.", "values": {"net_doping_per_cm3": [1e+18, 1e+19, 1e+20, 1e+21], "seebeck_coefficient_microvolt_per_K": {"300 K": [701, 503, 312, 152], "600 K": [814, 616, 418, 228], "900 K": [868, 670, 472, 277]}, "seebeck_coefficient_with_scattering_by_density_of_states_microvolt_per_K": {"300 K": [576, 379, 190, 43], "600 K": [717, 518, 322, 142], "900 K": [793, 594, 397, 208]}, "seebeck_coefficient_by_axis_microvolt_per_K": {"best conducting": {"300 K": [687, 490, 299, 149], "600 K": [812, 613, 416, 225], "900 K": [865, 666, 468, 274]}, "second": {"300 K": [701, 504, 312, 138], "600 K": [800, 602, 404, 214], "900 K": [855, 657, 459, 264]}, "third": {"300 K": [727, 529, 340, 179], "600 K": [839, 641, 443, 250], "900 K": [888, 690, 492, 295]}}, "conductivity_over_relaxation_time_1e18_per_ohm_m_s": {"300 K": [0.012, 0.12, 1.2, 8.9], "600 K": [0.0066, 0.066, 0.65, 5.9], "900 K": [0.0049, 0.049, 0.49, 4.7]}, "conductivity_over_relaxation_time_by_axis_1e18_per_ohm_m_s": {"best conducting": {"300 K": [0.015, 0.15, 1.4, 10], "600 K": [0.0076, 0.076, 0.75, 6.8], "900 K": [0.0056, 0.056, 0.56, 5.3]}, "second": {"300 K": [0.014, 0.14, 1.4, 10], "600 K": [0.0073, 0.072, 0.71, 6.3], "900 K": [0.0051, 0.051, 0.5, 4.7]}, "third": {"300 K": [0.0074, 0.073, 0.71, 6.2], "600 K": [0.005, 0.05, 0.49, 4.7], "900 K": [0.0041, 0.041, 0.41, 4.0]}}, "fermi_level_below_the_valence_band_top_eV": {"300 K": [-0.14, -0.08, -0.02, 0.05], "600 K": [-0.36, -0.25, -0.13, 0.0], "900 K": [-0.61, -0.43, -0.25, -0.07]}, "conductivity_mass_in_electron_masses": {"300 K": [2.3, 2.3, 2.4, 3.2], "600 K": [4.3, 4.3, 4.3, 4.8], "900 K": [5.7, 5.7, 5.8, 6.1]}, "seebeck_mass_in_electron_masses": {"300 K": [5.0, 5.0, 5.2, 6.2], "600 K": [6.0, 6.0, 6.0, 6.1], "900 K": [6.1, 6.1, 6.1, 6.1]}, "highest_power_factor_over_relaxation_time_1e10_W_per_m_K2_s": {"300 K": 21, "600 K": 31, "900 K": 36}, "doping_at_that_power_factor_per_cm3": {"300 K": 1e+21, "600 K": 1e+21, "900 K": 1e+21}, "seebeck_coefficient_at_that_power_factor_microvolt_per_K": {"300 K": 154, "600 K": 228, "900 K": 277}, "gap_of_these_bands_eV": 2.59}, "structure": {"cell": {"a": 10.715, "b": 6.205, "c": 6.27, "beta": 125.11}, "sites": [["Ba", "4i", 0.2475, 0, 0.739], ["La", "2a", 0, 0, 0], ["Bi", "2d", 0, 0.5, 0.5], ["O", "4i", 0.266, 0, 0.1887], ["O", "8j", 0.043, 0.2613, 0.3099]], "relaxed_in": "r²SCAN", "starting_structure": "a calculated one from the Materials Project"}, "ground_state": {"method": "r²SCAN", "program": "dft", "energy_above_hull_meV_per_atom": 0, "magnetic_order": "none"}, "notes_on_the_results": {"notes": ["The bands have a gap of 2.59 eV, against a gap of 2.62 eV without spin–orbit coupling. r²SCAN puts empty f bands too low and filled ones too high, so these results would be unreliable if the narrow f bands of La lay near a band edge, which this calculation doesn't tell.", "Within 0.3 eV of their top, the valence bands have maxima at the zone-boundary point k = (0.5, 0.5, 0) (2 valleys), at the zone-boundary point k = (0, 0, 0.5) (one valley, 0.02 eV lower), at the zone-boundary point k = (1, 0, −0.5) (one valley, 0.06 eV lower), at the zone-boundary point k = (0, 0, 0.5) (one valley, 0.11 eV lower) and further off at other points. Here k is in the reciprocal axes of the conventional cell. Valleys with a barrier of under 15 meV between them count as one.", "The highest power factor is sought among the dopings of 10¹⁷ to 10²¹ per cm³ that give the coefficient the carriers' own sign, and leave the Fermi level within 0.5 eV of the gap. At 600 and 900 K it is still rising at one of those limits."], "on_the_method": {"known_error": "In our only tests with gaps over 1 eV in r²SCAN, on three oxides and TiCoSb, whose gaps reach 2.2 eV, it fell short of all 14 measured coefficients, typically by a third."}}, "run_times": {"this_property": ["r²SCAN+SOC single point with band energies, 3 runs (10 atoms, 60 k-points): from 15 s (bands at 42 k-points) to 35 s (bands at 228 k-points) on 16 vCPUs (AMD EPYC), summing to 71 s.", "BoltzTraP2, band interpolation and Boltzmann transport (10 atoms, 11 bands, 298 irreducible k-points): 8 s on 4 vCPUs (AMD EPYC).", "BoltzTraP2, band interpolation and search for valleys (10 atoms, 11 bands, 298 irreducible k-points): 3 s on 4 vCPUs (AMD EPYC).", "Together these used 20 vCPU-minutes."]}}